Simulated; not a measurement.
{"formula": "C3H5CdCl3N2", "space_group": "C2/c", "property": "spin–orbit splittings at the band edges", "method": {"name": "r²SCAN with spin–orbit coupling", "program": "dft", "known_error": "In our tests on 11 semiconductors with no atom heavier than tellurium, r²SCAN's split-off energies were typically 5% under the measured ones (in Carrier and Wei, arXiv:cond-mat/0403409), while its gaps are usually too narrow, and its spin splittings have had only one test against measurement (Sakano et al., arXiv:1205.3005)."}, "notes": ["The bands, and so the gap, were made self-consistent with spin–orbit coupling, with no atom moved.", "The crystal has an inversion, which with time reversal keeps every level twofold, so no band's spins are split.", "Coordinates of k are in the reciprocal axes of the conventional cell.", "The remaining notes are on the crystal's structure and ground state.", "The gap in r²SCAN+rVV10 is typically 20 to 30% too narrow, by our tests."], "structure": {"cell": {"a": 22.792, "b": 3.833, "c": 20.688, "beta": 121.9}, "sites": [["Cd", "8f", 0.2072, 0.0439, 0.2994], ["C", "8f", 0.0145, 0.3982, 0.427], ["C", "8f", 0.0815, 0.3059, 0.4832], ["C", "8f", 0.1236, 0.5697, 0.9583], ["N", "8f", 0.0174, 0.4313, 0.8724], ["N", "8f", 0.0832, 0.4125, 0.8915], ["H", "8f", 0.0214, 0.3187, 0.6776], ["H", "8f", 0.035, 0.3549, 0.0791], ["H", "8f", 0.0987, 0.167, 0.5356], ["H", "8f", 0.0946, 0.2927, 0.8546], ["H", "8f", 0.1786, 0.4165, 0.4833], ["Cl", "8f", 0.0829, 0.0311, 0.2667], ["Cl", "8f", 0.1724, 0.4599, 0.6913], ["Cl", "8f", 0.244, 0.4553, 0.8984]], "relaxed_in": "r²SCAN+rVV10", "starting_structure": "a measured one from the Crystallography Open Database"}, "values": {"r²SCAN_gap_without_the_coupling_eV": 4.32, "r²SCAN_gap_with_the_coupling_eV": 4.31, "valence_top_at": "near k = (0.96, 0.18, −0.92)", "conduction_bottom_at": "zone-boundary point k = (1, 0, 0)", "valence_spin_splitting_meV": 0, "valence_spin_splitting_coefficient_α_eV_Å": 0, "conduction_spin_splitting_meV": 0, "conduction_spin_splitting_coefficient_α_eV_Å": 0}, "ground_state": {"method": "r²SCAN+rVV10", "program": "dft", "energy_above_hull_meV_per_atom": 194, "magnetic_order": "none"}, "notes_on_the_results": {"notes": ["Without the coupling, neither edge is a threefold level that lies clear of the other bands, so no split-off energy is given."]}, "run_times": {"this_property": ["r²SCAN single point, 2 runs (56 atoms): 9 s (12 k-points) and 16 s (60 k-points) on 16 vCPUs (AMD EPYC).", "r²SCAN single point with band energies, 3 runs (56 atoms, 12 k-points): from 13 s (bands at 15 k-points) to 24 s (bands at 46 k-points) on 16 vCPUs (AMD EPYC), summing to 60 s.", "r²SCAN+SOC single point with band energies (56 atoms, 12 k-points, with a search for the band edges over many further k-points): 32 s on 16 vCPUs (AMD EPYC).", "Together these used 31 vCPU-minutes."]}}